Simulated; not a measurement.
{"formula": "Rb2Cu2TiS4", "space_group": "P4_2/mcm", "property": "the gap in a hybrid made for molecules, with unscreened exchange at long range", "method": {"name": "a long-range corrected hybrid, starting from the crystal as relaxed in r²SCAN", "program": "dft", "settings": {"hybrid": "LC-wPBE"}, "run_in": "LC-ωPBE", "as_run": ["The DFT code calculated the crystal as relaxed in r²SCAN, with no atom moved, in LC-ωPBE, which has no exact exchange at short range and 100% at long range, on PBE."], "in_general": "CAM-B3LYP (Yanai et al., 2004) and LC-ωPBE (Vydrov and Scuseria, 2006) lack a crystal's screening. Spin–orbit coupling and zero-point motion are left out. Allowing for those, in our tests CAM-B3LYP's gaps were 1 to 3 eV too wide in semiconductors and main-group oxides, and LC-ωPBE's 4 to 5, reaching 5 and 7 with partly filled d shells. CAM-B3LYP was within about 1 eV in alkali halides and alkaline-earth fluorides. The DFT code gives the levels and the moments. Our own scripts find the band edges, taking levels between the k-mesh's points from a like hybrid of shorter range."}, "notes": ["The DFT code calculated the crystal as relaxed in r²SCAN, with no atom moved, in LC-ωPBE, which has no exact exchange at short range and 100% at long range, on PBE."], "values": {"band_gap_by_LC-ωPBE_in_eV": 7.21}, "structure": {"cell": {"a": 5.591, "c": 13.294}, "sites": [["Rb", "4i", 0.2611, 0.2611, 0], ["Cu", "4e", 0, 0.5, 0.25], ["Ti", "2b", 0, 0, 0.25], ["S", "8o", 0.2387, 0.2387, 0.3454]], "relaxed_in": "r²SCAN", "starting_structure": "a measured one from the Crystallography Open Database"}, "notes_on_the_results": {"notes": ["Band gap (LC-ωPBE): 7.21 eV, indirect, from M to Γ. The least direct gap is 7.77 eV, at a point near k = (0.03, 0.02, 0). r²SCAN's own gap is 1.85 eV, and its least direct gap is 2.11 eV. Here k is in the reciprocal axes of the conventional cell."]}, "run_times": {"this_calculation": ["LC-ωPBE single point (18 atoms, 32 k-points): 66 s on 16 vCPUs (AMD EPYC).", "The DFT code, double-range-separated hybrid single point with band energies (18 atoms, 32 k-points, bands at 1 k-point): 1.7 min on 16 vCPUs (AMD EPYC).", "Together these used 45 vCPU-minutes."]}}